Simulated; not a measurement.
{"material": "amorphous SiO₂/largely crystalline HfO₂ with an oxide layer of 50% La and 50% Nb, at 10.9×10¹⁴ cations/cm²", "family": "thinner and thicker dipole layers between amorphous silica and largely crystalline hafnia", "design": {"dopant": "La", "codopant": "Nb", "share": 50, "cations": 12}, "added_cations_1e14_per_cm2": {"La": 5.44, "Nb": 5.44}, "method": "Learned potentials made this structure. NEP89 quenched the two films, and PET-MAD relaxed them, and then, with every mass set to 25 u, melted the middle of the stack at 5000 K, held it at 3200 K for 4.5 ps, cooled it to 1400 K in 9 ps and then to 100 K, and relaxed it. r²SCAN at 500 eV (PAW, Γ point, dipole correction) then relaxed it for up to 12 steps, towards 0.12 eV/Å. Atoms tagged 0 stayed where the potentials put them, and those tagged 2 moved as one body. The undoped stacks' and crystalline oxides' values were calculated beforehand in the DFT code, with the same PAW files. A threshold shift is the vacuum step of a blank, which is the same stack with a layer of HfO₂, less this stack's. The blank's layer has as many cations as this one. What HSE06 adds to the blank is taken from a blank with eight. No cell was tested for whether bonds still join the silica to the hafnia.", "check_against_measurements": "At this dose the method failed its check. With La, Al and Y, mean shifts from the blank were 0.37 V off, where predicting no shift gives 0.29, though the three came out in the measured order. From the stack with no layer, which wasn't the check's zero, they were 0.20 V off. The measured values were interpolated or scaled from other doses, and the other elements and quantities are unchecked at this one. Measured with La alone, in other stacks: −55 mV for each 10¹⁴/cm² (Suarez-Segovia et al., IEEE Electron Device Letters), and −0.35 V from a cap of unknown dose (Sato et al., VLSI Symposium 2008). No measured shift was compared for Nb.", "limits": "There is no silicon channel, gate metal or fixed charge, and the layer was put at the interface by hand. The potentials have no explicit long-range electrostatics. PET-MAD's energies favour large dipoles more than r²SCAN's do, so it probably exaggerates differences between layers. The slab's free faces can set its gap. The melt's height is fixed by an assumed volume for each oxide, which the added thickness mostly repeats.", "note": "This is one small glass. Its step scatters from glass to glass by 0.6 to 1.2 V, depending on the layer, so only the mean of many is a prediction. A state's shares are as the DFT code divides it among the atoms, and another division would give other shares.", "zero_of_the_shifts": "The blank only adds HfO₂ to HfO₂, which should shift nothing, yet its vacuum step lies 0.41 ± 0.05 V from that of the stack with no layer, for an unknown cause. So the zero of these shifts is unsure by about that much, and those from the blank were mostly more negative than the measured ones.", "threshold_shift_of_all_cells_V": {"mean": -0.447, "standard_error": 0.075, "cells": 128, "mean_from_the_stack_with_no_layer": -0.037}, "r2SCAN": {"vacuum_step_hafnia_less_silica_eV": 0.654, "slab_gap_eV": 3.022, "highest_filled_state_shares": {"O": 0.95, "Si": 0.0, "Hf": 0.05, "La": 0.0, "Nb": 0.0}, "lowest_empty_state_shares": {"O": 0.32, "Si": 0.0, "Hf": 0.03, "La": 0.04, "Nb": 0.61}, "threshold_shift_V": -2.905, "largest_force_left_eV_per_angstrom": 0.122, "dopants": {"La": {"effective_coordination_number": 5.83, "oxygen_bond_angstrom": 2.463, "share_of_its_oxygens_on_Si": 0.25, "share_of_its_oxygens_on_Hf": 0.33}, "Nb": {"effective_coordination_number": 4.39, "oxygen_bond_angstrom": 1.903, "share_of_its_oxygens_on_Si": 0.12, "share_of_its_oxygens_on_Hf": 0.46}}, "Si_O_Si_bridges": 44, "oxygens_on_one_Si": 7, "O_O_bonds": 0}, "structure_from_the_learned_potentials": {"cell_angstrom": [10.5, 10.5, 31.0], "elements": "O O O O O Si Si Si Si O Si Si O O O O O O O O Si Si O O Si Si O O O O Si O O Si Si O O Si O O Si Si Si Si O Si O O O O O O Si Si O O O Si O O O O O Si O O O O O Si O O Hf O Hf Hf Hf Hf O O O O O O O O O O O Hf O O O O O O O O O O O O O O Hf Hf Hf O O O O O Hf Hf Hf O O O O O Hf Hf Hf Hf Hf Hf O Hf O Hf Hf O O O O O Hf Hf O O Hf O O O O La Nb O Nb O O O O O O O O La O O La O Nb La O Nb O O O La O Nb Nb O O O O O La O", "tags": "011010011110010011100101011000111100001111111011100001110000000000111001221111211121211221222121121212211212212121211212122122221122111121222112111111111111111111111111111111111111", "positions_angstrom": [[1.5, 6.109, 8.568], [9.496, 4.148, 9.786], [9.45, 2.385, 11.751], [9.453, 1.032, 5.241], [2.503, 5.597, 12.364], [4.208, 8.184, 6.246], [9.647, 2.476, 6.036], [2.238, 6.98, 13.208], [2.507, 8.293, 10.49], [3.651, 9.36, 10.364], [7.91, 3.995, 9.463], [3.072, 6.487, 8.435], [7.533, 4.379, 7.938], [9.837, 4.872, 12.419], [8.498, 3.562, 5.623], [2.8, 2.696, 7.56], [2.342, 1.567, 9.9], [1.153, 3.5, 11.13], [5.063, 5.575, 11.868], [9.347, 2.106, 7.599], [7.524, 4.675, 6.351], [10.113, 3.834, 11.268], [7.769, 8.031, 7.68], [3.536, 3.907, 10.571], [6.704, 9.218, 7.71], [0.293, 7.187, 8.94], [6.882, 3.054, 15.142], [3.265, 4.152, 5.476], [8.193, 6.123, 5.967], [9.105, 8.671, 5.44], [2.509, 2.695, 11.046], [5.042, 0.907, 13.538], [9.136, 0.512, 9.795], [5.939, 1.425, 12.274], [9.963, 10.041, 5.753], [0.976, 9.902, 5.233], [5.645, 8.907, 6.525], [2.952, 1.328, 8.425], [5.268, 0.716, 11.01], [2.937, 2.044, 12.456], [6.376, 4.628, 12.03], [3.622, 5.365, 11.253], [8.403, 1.497, 10.871], [3.36, 1.076, 13.719], [0.824, 7.052, 13.938], [2.338, 2.895, 6.004], [7.492, 0.913, 12.104], [3.416, 6.702, 10.095], [7.147, 4.881, 10.604], [3.351, 7.867, 7.6], [0.69, 3.065, 5.872], [9.98, 10.101, 7.375], [4.397, 5.188, 6.114], [4.898, 10.229, 9.821], [5.958, 9.202, 9.177], [5.964, 3.057, 12.228], [5.934, 4.643, 5.911], [2.359, 10.478, 5.848], [3.961, 5.355, 7.683], [3.424, 9.337, 5.426], [2.252, 0.192, 7.481], [2.692, 1.472, 5.254], [4.458, 0.77, 8.689], [8.807, 7.499, 6.573], [10.143, 7.243, 7.436], [4.354, 6.725, 5.5], [1.347, 8.433, 9.404], [9.846, 6.986, 10.203], [7.519, 2.455, 9.871], [9.003, 0.622, 8.156], [7.481, 0.161, 7.727], [2.001, 8.056, 11.957], [3.976, 5.111, 25.338], [5.126, 3.36, 25.763], [8.217, 8.604, 21.513], [5.605, 3.538, 20.407], [3.049, 8.671, 21.734], [0.397, 10.365, 20.429], [10.376, 3.37, 25.767], [8.668, 1.774, 16.876], [3.558, 0.155, 17.603], [1.571, 3.334, 22.041], [2.684, 3.368, 25.713], [6.83, 5.325, 20.058], [5.447, 5.112, 23.949], [9.337, 6.81, 21.503], [9.54, 10.022, 21.785], [5.446, 8.613, 23.946], [10.373, 10.369, 25.762], [5.596, 10.261, 20.308], [7.931, 10.368, 25.712], [7.973, 8.617, 23.755], [5.447, 1.615, 23.944], [6.981, 8.229, 19.734], [2.681, 10.365, 25.709], [1.47, 5.185, 20.194], [1.742, 8.691, 20.216], [2.725, 1.62, 23.754], [1.583, 6.92, 22.101], [2.724, 8.619, 23.75], [9.409, 4.11, 20.796], [5.123, 10.364, 25.759], [5.121, 6.862, 25.761], [8.986, 4.835, 15.375], [5.505, 6.842, 20.357], [1.312, 10.37, 24.236], [3.102, 1.613, 21.663], [7.974, 5.116, 23.757], [10.372, 6.866, 25.763], [0.563, 10.188, 18.204], [7.93, 6.87, 25.712], [0.282, 0.562, 15.208], [6.565, 3.364, 24.237], [8.046, 5.162, 21.66], [1.315, 3.37, 24.238], [4.071, 3.421, 21.846], [6.776, 10.062, 21.841], [7.976, 1.619, 23.756], [7.078, 2.916, 19.053], [7.933, 3.367, 25.714], [2.923, 5.106, 21.638], [3.974, 8.613, 25.335], [9.224, 8.617, 25.34], [7.287, 7.275, 17.636], [6.561, 6.864, 24.238], [9.227, 5.116, 25.341], [2.68, 6.869, 25.705], [3.979, 1.614, 25.338], [0.729, 3.513, 18.237], [0.534, 3.277, 20.196], [6.562, 10.365, 24.237], [0.196, 8.619, 23.95], [6.777, 6.944, 22.083], [6.726, 0.303, 18.621], [6.314, 8.178, 13.18], [4.074, 6.857, 21.817], [9.228, 1.619, 25.341], [0.503, 6.986, 20.367], [0.197, 1.622, 23.95], [2.725, 5.114, 23.752], [1.31, 6.868, 24.234], [4.157, 10.361, 21.857], [6.749, 5.139, 17.205], [0.196, 5.118, 23.948], [9.704, 8.638, 19.726], [9.439, 2.534, 14.647], [4.58, 5.201, 17.127], [9.672, 1.507, 19.768], [8.158, 1.552, 18.591], [4.356, 3.405, 17.378], [1.658, 10.41, 22.106], [0.734, 8.536, 16.096], [5.204, 6.922, 18.139], [4.364, 8.66, 19.979], [3.527, 7.414, 14.042], [7.078, 7.114, 15.599], [5.082, 5.55, 15.293], [3.096, 8.424, 17.857], [8.356, 9.015, 17.223], [9.896, 9.245, 13.267], [0.513, 5.287, 16.733], [1.785, 1.539, 20.091], [7.134, 4.847, 15.35], [5.245, 1.044, 16.461], [5.094, 9.092, 15.782], [5.434, 7.688, 14.619], [4.297, 5.096, 19.95], [0.982, 7.225, 18.33], [6.738, 3.576, 22.038], [9.185, 7.015, 12.483], [9.136, 6.652, 17.814], [0.761, 9.497, 14.41], [10.09, 8.589, 17.739], [2.922, 5.995, 16.951], [0.74, 3.272, 15.562], [2.438, 10.224, 13.651], [3.297, 1.658, 15.202], [7.185, 5.255, 13.266], [1.667, 1.68, 17.102], [4.81, 1.639, 20.202]]}, "structure_after_r2SCAN": {"cell_angstrom": [10.5, 10.5, 31.0], "elements": "O O O O O Si Si Si Si O Si Si O O O O O O O O Si Si O O Si Si O O O O Si O O Si Si O O Si O O Si Si Si Si O Si O O O O O O Si Si O O O Si O O O O O Si O O O O O Si O O Hf O Hf Hf Hf Hf O O O O O O O O O O O Hf O O O O O O O O O O O O O O Hf Hf Hf O O O O O Hf Hf Hf O O O O O Hf Hf Hf Hf Hf Hf O Hf O Hf Hf O O O O O Hf Hf O O Hf O O O O La Nb O Nb O O O O O O O O La O O La O Nb La O Nb O O O La O Nb Nb O O O O O La O", "tags": "011010011110010011100101011000111100001111111011100001110000000000111001221111211121211221222121121212211212212121211212122122221122111121222112111111111111111111111111111111111111", "positions_angstrom": [[1.5, 6.109, 8.568], [9.629, 4.22, 9.611], [9.843, 2.361, 11.485], [9.453, 1.032, 5.241], [2.751, 5.668, 12.386], [4.208, 8.184, 6.246], [9.647, 2.476, 6.036], [2.352, 7.03, 13.222], [2.535, 8.372, 10.491], [3.669, 9.468, 10.42], [8.033, 4.054, 9.419], [3.072, 6.487, 8.435], [7.533, 4.379, 7.938], [9.884, 4.786, 12.302], [8.498, 3.562, 5.623], [2.8, 2.696, 7.56], [2.387, 1.679, 9.892], [1.365, 3.843, 10.868], [5.235, 5.798, 11.678], [9.347, 2.106, 7.599], [7.524, 4.675, 6.351], [10.297, 3.906, 11.06], [7.769, 8.031, 7.68], [3.735, 4.098, 10.384], [6.704, 9.218, 7.71], [0.312, 7.204, 8.957], [7.146, 3.54, 15.089], [3.265, 4.152, 5.476], [8.193, 6.123, 5.967], [9.105, 8.671, 5.44], [2.666, 2.937, 10.882], [5.231, 1.237, 13.443], [9.158, 0.454, 9.77], [6.13, 1.642, 12.159], [9.963, 10.041, 5.753], [0.976, 9.902, 5.233], [5.645, 8.907, 6.525], [2.952, 1.328, 8.425], [5.491, 0.812, 10.937], [3.141, 2.415, 12.311], [6.53, 4.853, 11.89], [3.776, 5.503, 11.185], [8.602, 1.553, 10.831], [3.564, 1.431, 13.55], [0.951, 6.864, 13.947], [2.338, 2.895, 6.004], [7.695, 1.148, 12.123], [3.446, 6.809, 10.055], [7.305, 5.02, 10.474], [3.351, 7.867, 7.6], [0.69, 3.065, 5.872], [9.98, 10.101, 7.375], [4.397, 5.188, 6.114], [4.953, 10.276, 9.852], [5.95, 9.203, 9.168], [6.136, 3.275, 12.087], [5.934, 4.643, 5.911], [2.359, 10.478, 5.848], [3.961, 5.355, 7.683], [3.424, 9.337, 5.426], [2.252, 0.192, 7.481], [2.692, 1.472, 5.254], [4.458, 0.77, 8.689], [8.807, 7.499, 6.573], [10.143, 7.243, 7.436], [4.354, 6.725, 5.5], [1.385, 8.462, 9.385], [9.915, 6.993, 10.236], [7.695, 2.521, 9.867], [9.003, 0.622, 8.156], [7.481, 0.161, 7.727], [2.034, 8.07, 11.955], [4.388, 5.829, 24.948], [5.538, 4.078, 25.372], [8.606, 9.318, 21.144], [6.042, 4.214, 20.026], [3.429, 9.368, 21.341], [0.791, 11.059, 20.071], [10.787, 4.088, 25.376], [9.282, 2.442, 16.631], [3.852, 0.843, 17.453], [1.979, 4.051, 21.666], [3.095, 4.086, 25.323], [7.208, 6.019, 19.712], [5.858, 5.83, 23.558], [9.723, 7.529, 21.141], [9.962, 10.701, 21.432], [5.857, 9.331, 23.556], [10.784, 11.087, 25.371], [5.971, 10.948, 19.93], [8.342, 11.086, 25.322], [8.384, 9.335, 23.364], [5.858, 2.333, 23.554], [7.346, 8.937, 19.342], [3.093, 11.083, 25.319], [1.88, 5.892, 19.816], [2.097, 9.365, 19.831], [3.137, 2.338, 23.364], [1.976, 7.63, 21.715], [3.135, 9.337, 23.359], [9.812, 4.885, 20.39], [5.535, 11.082, 25.369], [5.532, 7.58, 25.371], [9.124, 5.589, 14.989], [5.906, 7.55, 19.964], [1.723, 11.088, 23.846], [3.511, 2.319, 21.271], [8.386, 5.834, 23.367], [10.783, 7.584, 25.372], [0.857, 10.851, 17.816], [8.341, 7.588, 25.322], [0.382, 1.153, 14.582], [6.976, 4.082, 23.847], [8.438, 5.887, 21.292], [1.726, 4.088, 23.848], [4.477, 4.164, 21.41], [7.185, 10.79, 21.43], [8.387, 2.337, 23.366], [7.524, 3.608, 18.684], [8.345, 4.085, 25.323], [3.298, 5.802, 21.263], [4.385, 9.331, 24.945], [9.636, 9.335, 24.95], [7.586, 7.975, 17.249], [6.972, 7.582, 23.847], [9.639, 5.834, 24.951], [3.091, 7.587, 25.315], [4.391, 2.332, 24.947], [1.079, 4.218, 17.905], [0.914, 3.982, 19.847], [6.974, 11.083, 23.846], [0.607, 9.337, 23.56], [7.166, 7.668, 21.692], [7.108, 0.998, 18.236], [6.032, 8.631, 12.905], [4.458, 7.507, 21.382], [9.639, 2.337, 24.951], [0.871, 7.657, 20.002], [0.609, 2.34, 23.56], [3.136, 5.832, 23.362], [1.721, 7.586, 23.843], [4.55, 11.063, 21.478], [7.062, 5.762, 17.051], [0.607, 5.836, 23.558], [10.039, 9.337, 19.354], [9.622, 3.212, 14.317], [4.814, 5.765, 17.156], [10.059, 2.21, 19.488], [8.582, 2.218, 18.272], [4.716, 3.929, 17.148], [2.074, 11.112, 21.71], [1.01, 9.133, 15.69], [5.538, 7.661, 17.781], [4.734, 9.352, 19.63], [3.531, 7.663, 14.072], [7.28, 7.697, 15.238], [5.331, 6.065, 15.186], [3.443, 9.124, 17.505], [8.675, 9.664, 16.782], [10.165, 9.339, 12.969], [0.753, 5.953, 16.341], [2.165, 2.24, 19.717], [7.263, 5.373, 15.236], [5.481, 1.712, 16.266], [5.124, 9.59, 15.596], [5.458, 8.133, 14.473], [4.71, 5.75, 19.366], [1.275, 7.9, 17.949], [7.16, 4.269, 21.651], [9.379, 7.045, 12.664], [9.421, 7.333, 17.479], [0.942, 10.042, 14.042], [10.386, 9.236, 17.402], [3.19, 6.473, 16.814], [0.94, 3.903, 15.234], [2.712, 10.56, 13.356], [3.429, 2.086, 14.986], [7.315, 5.553, 13.082], [1.828, 2.339, 16.801], [5.219, 2.336, 19.838]]}, "run_times": ["melt and quench of 2 cells with the learned potential PET-MAD, 64 runs (180 atoms): 2,250 to 5,180 s each on 4 vCPUs (AMD EPYC, Intel Xeon).", "r²SCAN relaxation, 128 runs (180 atoms): 137 to 967 s each on 16 vCPUs (AMD EPYC, Intel Xeon).", "HSE06 single point, 4 runs (180 atoms): 591 to 1,078 s each on 16 vCPUs (AMD EPYC, Intel Xeon)."]}